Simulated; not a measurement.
{"reaction": "BCl2(NEt2) → BCl(NEt2) + Cl", "what": "Loss of Cl from dichloro(diethylamino)borane as a radical, in the gas", "ligands": {"NEt2": "diethylamido"}, "about": "Each species is calculated as one uncharged molecule in vacuum, in its lowest form found, whatever its form in a real solid, liquid or vapour. Molecules are chosen to fill series, and some have never been made.", "series": ["Loss of Cl from MCl2(NEt2) as a radical, in the gas", "Loss of X from B(NEt2)X2 as a radical, in the gas", "Loss of Cl from BCl2Z as a radical, in the gas"], "method": {"program": "The DFT code, in Gaussian basis sets, with all electrons and scalar relativity (X2C).", "structures": "Shapes, conformers and spins were searched with the learned potential OrbMol-v2. The lowest few of each spin were then relaxed in PBE0-D3(BJ), which also gave the harmonic vibrations. That used x2c-TZVPPall on C and H, and the energies' basis on other atoms.", "energies": "Single points on those structures, each with a search for lower electronic states, in x2c-TZVPPall (quadruple zeta from K on) with added diffuse functions, and with no counterpoise correction. Open shells are unrestricted, and so is a singlet where that lowers it. Each species has the spin that is lowest in ωB97M-V, which is the main method. ωB97M(2) is a double hybrid.", "CCSD(T)": "On restricted Hartree–Fock orbitals, in x2c-TZVPPall, plus MP2's change on going to x2c-QZVPPall with added diffuse functions. Hf to Hg instead have cc-pwCVTZ-PP and cc-pwCVQZ-PP, with core potentials. The valence is correlated, with any shells just under it, and the rest is frozen. It isn't extrapolated to a complete basis.", "thermal_terms": "An ideal gas at 1 bar, of rigid rotors with PBE0-D3(BJ)'s unscaled harmonic vibrations. The entropy of modes under about 100 cm⁻¹ is damped by Grimme's formula. Only one conformer counts, so entropies and free energies of floppy molecules are rough. All the methods share these terms, and the spin–orbit shift.", "charges_and_bond_orders": "Intrinsic charges and spin populations come from the DFT code's own form of intrinsic atomic orbitals, and bond orders are Wiberg–Mayer indices in similar orbitals.", "spin_orbit_coupling": "Only degenerate radicals' first-order lowering is counted, from their PBE0 orbitals, or for a free atom from the DFT code's built-in PBE atom."}, "check_against_measurements": "This reaction counts as unchecked, as the check had too few cases like it. On 36 measured main-group bond enthalpies (nearly all to H, halogens or alkyls, and none of them to Ga or In), ωB97M-V is off by a mean of 10 kJ/mol (3.1%), and passes the marks that were set beforehand.", "check_of_the_search": "Of 139 random reactions that were searched again, with 2.5 times the effort and other random starts, 0 of 263 species and 2 of 32 saddles came out over 4 kJ/mol lower. The largest fall in a barrier was 41 kJ/mol (13%). The reaction enthalpies moved by a mean of 0.1 kJ/mol (0.04%). That leaves out 1 whose repeat hadn't ended.", "products_less_reactants": {"enthalpy_at_298_K_kJ_per_mol": {"ωB97M-V": 514.0, "PBE0-D3(BJ)": 495.8, "r²SCAN-D4": 488.8, "ωB97M(2)": 506.8, "CCSD(T)": 498.4}, "agreement": "The 5 values agree on its sign. They span 25 kJ/mol, or 5% of ωB97M-V's.", "its_parts_kJ_per_mol": {"ωB97M-V electronic energy": 522.7, "spin–orbit shift": -3.7, "PBE0-D3(BJ) zero-point energy": -8.4, "heating to 298 K": 3.3}, "PBE0-D3(BJ)_entropy_at_298_K_J_per_mol_K": 151, "ωB97M-V_Gibbs_energy_at_1_bar_kJ_per_mol": {"298 K": 469, "500 K": 438, "700 K": 406}, "D3(BJ)_dispersion's_part_of_PBE0's_value_kJ_per_mol": 7.5}, "the_broken_bond_in_PBE0-D3(BJ)": {"ligand": "Cl", "distances_Å": {"B–Cl": 1.77}, "bond_order": 1.11, "relaxed_force_constant_N_per_m": 321, "ligand's_intrinsic_charge_e": -0.12, "ligand's_Bader_charge_e": -0.72, "electronic_energy_to_part_the_unrelaxed_fragments_kJ_per_mol": 507, "their_relaxation_afterwards_kJ_per_mol": {"the rest": -3, "the ligand": 0}}, "ceilings_on_the_rate": {"method": "A rough ceiling, as no path was searched: the equilibrium constant, times the rate at which the two products would rejoin if every collision of hard spheres 5 Å across did so, and at most kT/h. A barrier to rejoining, a change of spin or the need to line up makes the real rate lower, perhaps by powers of ten. It's the forward rate alone, in the high-pressure limit, so a small molecule at a reactor's pressure can be far slower, and a surface far faster. The rates aren't checked against measurements, and an error of 10 kJ/mol changes one 8-fold at 300 °C. The methods share their entropies, whose error can be tenfold too, and isn't in the spread.", "200 °C": {"log10_of_the_rate_per_s": {"ωB97M-V": -38.9, "PBE0-D3(BJ)": -36.9, "r²SCAN-D4": -36.1, "ωB97M(2)": -38.1, "CCSD(T)": -37.2}, "spread_across_methods_in_powers_of_ten": 2.8, "in_ωB97M-V": {"set_by": "the products' parting", "ΔH_kJ_per_mol": 515, "log10_of_the_prefactor_of_exp(−ΔH/RT)_per_s": 17.9}}, "300 °C": {"log10_of_the_rate_per_s": {"ωB97M-V": -29.0, "PBE0-D3(BJ)": -27.4, "r²SCAN-D4": -26.7, "ωB97M(2)": -28.4, "CCSD(T)": -27.6}, "spread_across_methods_in_powers_of_ten": 2.3, "in_ωB97M-V": {"set_by": "the products' parting", "ΔH_kJ_per_mol": 515, "log10_of_the_prefactor_of_exp(−ΔH/RT)_per_s": 17.9}}, "400 °C": {"log10_of_the_rate_per_s": {"ωB97M-V": -22.1, "PBE0-D3(BJ)": -20.7, "r²SCAN-D4": -20.1, "ωB97M(2)": -21.5, "CCSD(T)": -20.9}, "spread_across_methods_in_powers_of_ten": 2.0, "in_ωB97M-V": {"set_by": "the products' parting", "ΔH_kJ_per_mol": 515, "log10_of_the_prefactor_of_exp(−ΔH/RT)_per_s": 17.9}}}, "species": [{"species": "BCl2(NEt2)", "name": "dichloro(diethylamino)borane", "formula": "C4H10BCl2N", "spin": "singlet", "starts_relaxed": {"by the learned potential": 32, "by DFT, until clearly higher": 3}, "in_PBE0-D3(BJ)": {"bonds_to_the_centre": [{"ligand": "Cl", "count": 2, "distances_Å": {"B–Cl": 1.77}, "bond_order": 1.11, "relaxed_force_constant_N_per_m": 321, "ligand's_intrinsic_charge_e": -0.12}, {"ligand": "NEt2", "count": 1, "distances_Å": {"B–N": 1.385}, "bond_order": 1.33, "relaxed_force_constant_N_per_m": 673, "ligand's_intrinsic_charge_e": 0.03}], "angles_degrees": {"Cl–B–Cl": [117], "Cl–B–N": [122]}, "centre's_charge_e": {"intrinsic": 0.21, "Bader": 2.11}, "dipole_moment_D": 3.25, "highest_filled_level_eV": -7.43, "orbital_gap_eV": 7.15, "zero_point_energy_kJ_per_mol": 387.6, "entropy_at_298_K_J_per_mol_K": 408, "strongest_harmonic_infrared_bands_[cm⁻¹,km/mol]": [[926, 99], [971, 134], [1222, 95], [1304, 76], [1535, 216]], "atoms_Å": "B 0.000 0.000 0.000; Cl 1.381 -0.093 1.102; Cl 0.301 0.675 -1.608; C -2.648 -1.645 -1.274; C -2.421 -0.359 -0.501; N -1.260 -0.434 0.379; C -1.539 -1.004 1.691; C -2.033 0.034 2.682; H -1.803 -1.846 -1.933; H -2.769 -2.498 -0.604; H -3.550 -1.568 -1.885; H -2.287 0.472 -1.191; H -3.294 -0.125 0.114; H -2.283 -1.794 1.565; H -0.634 -1.479 2.069; H -2.930 0.538 2.318; H -1.265 0.788 2.856; H -2.275 -0.436 3.637"}}, {"species": "BCl(NEt2)", "name": "chloro(diethylamido)boron", "formula": "C4H10BClN", "spin": "doublet", "⟨S²⟩_in_ωB97M-V": 0.753, "starts_relaxed": {"by the learned potential": 36, "by DFT, until clearly higher": 3}, "in_PBE0-D3(BJ)": {"bonds_to_the_centre": [{"ligand": "Cl", "count": 1, "distances_Å": {"B–Cl": 1.753}, "bond_order": 1.22, "relaxed_force_constant_N_per_m": 324, "ligand's_intrinsic_charge_e": -0.1}, {"ligand": "NEt2", "count": 1, "distances_Å": {"B–N": 1.375}, "bond_order": 1.4, "relaxed_force_constant_N_per_m": 690, "ligand's_intrinsic_charge_e": 0.03}], "angles_degrees": {"Cl–B–N": [126]}, "centre's_charge_e": {"intrinsic": 0.07, "Bader": 1.46}, "centre's_intrinsic_spin_population": 0.93, "dipole_moment_D": 3.05, "highest_filled_level_eV": -5.62, "orbital_gap_eV": 4.43, "zero_point_energy_kJ_per_mol": 379.2, "entropy_at_298_K_J_per_mol_K": 394, "strongest_harmonic_infrared_bands_[cm⁻¹,km/mol]": [[1164, 57], [1213, 51], [1301, 62], [1533, 188], [3131, 70]], "atoms_Å": "B 0.000 0.000 0.000; Cl 0.498 -0.760 1.499; C -0.588 2.993 1.451; C 0.542 2.351 0.670; N 0.066 1.346 -0.277; C -0.378 1.857 -1.568; C 0.771 2.194 -2.501; H -1.315 3.468 0.789; H -1.110 2.245 2.049; H -0.199 3.760 2.124; H 1.243 1.872 1.353; H 1.104 3.109 0.118; H -1.015 1.099 -2.024; H -1.003 2.740 -1.400; H 0.390 2.589 -3.444; H 1.360 1.300 -2.714; H 1.437 2.945 -2.072"}}, {"species": "Cl", "name": "chlorine atom", "formula": "Cl", "smiles": "[Cl]", "spin": "doublet", "⟨S²⟩_in_ωB97M-V": 0.752}], "run_times": ["search over shapes, conformers and spins, with the learned potential OrbMol-v2, 2 runs (17 to 18 atoms): 72 to 113 s each on 4 vCPUs (AMD EPYC).", "PBE0-D3(BJ) relaxations and vibrations, in the DFT code, 2 runs (17 to 18 atoms): 174 to 195 s each on 8 vCPUs (AMD EPYC).", "single points in four functionals, with PBE0's charges and bond orders, in the DFT code, 2 runs (17 to 18 atoms): 66 to 111 s each on 8 vCPUs (AMD EPYC).", "PBE0-D3(BJ) relaxations and vibrations, in the DFT code (1 atoms): 5 s on 4 vCPUs (Intel Xeon).", "single points in four functionals, with PBE0's charges and bond orders, in the DFT code (1 atoms): 7 s on 4 vCPUs (Intel Xeon).", "CCSD(T) in a triple-zeta basis, and MP2 in a quadruple-zeta one, in the DFT code, 2 runs (17 to 18 atoms): 366 to 796 s each on 16 vCPUs (AMD EPYC).", "CCSD(T) in a triple-zeta basis, and MP2 in a quadruple-zeta one, in the DFT code (1 atoms): 4 s on 4 vCPUs (AMD EPYC).", "PBE0-D3(BJ) single points of the two unrelaxed fragments, in the DFT code (17 atoms): 9 s on 4 vCPUs (AMD EPYC)."]}